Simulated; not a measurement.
{"formula": "EuHfF7", "space_group": "P2_1", "property": "Bader charges", "method": {"name": "r²SCAN, with Bader's analysis of the density", "program": "our DFT code", "known_error": "In our tests on over 100 crystals, our DFT code's and VASP's mean charges of an element differed by 0.01 e in the median, and by about 0.3 e at most, in perchlorates, where our DFT code's match a calculation with all the electrons."}, "notes": ["A Bader charge is not an oxidation state: in a salt it's usually smaller, and in an alloy it also counts how the atoms share the space.", "Our own script averages the atoms' charges, and gives any maximum of the density on a bond between two like atoms of a non-metal or metalloid to those atoms.", "The values leave out spin–orbit coupling.", "The remaining notes are on the crystal's structure and ground state.", "r²SCAN puts Eu's filled 4f levels too high, which narrows the gap of a compound of divalent Eu or closes it, and its volume can be 5% too small. It also binds trivalent Eu too weakly, by about 0.6 eV for each Eu atom beyond its usual error, in our test against measurement.", "Beside the open 4f shell of trivalent Ce, Eu or Yb, the gap in r²SCAN usually opens at the 4f levels, and was 4 to 8 times too narrow in our tests on five oxides.", "With spin–orbit coupling a gap in r²SCAN is usually too narrow, so it needn't be nearer the real one than the gap without.", "r²SCAN can choose the wrong magnetic order, or give one to a crystal that really has none."], "caution": "The crystal's structure or ground state is in some doubt; see the notes after the results.", "structure": {"cell": {"a": 6.154, "b": 5.775, "c": 8.298, "beta": 102.7}, "sites": [["Eu", "2a", 0.154, 0, 0.1878], ["Hf", "2a", 0.3142, 0.9901, 0.7254], ["F", "2a", 0.0494, 0.3125, 0.0269], ["F", "2a", 0.0703, 0.2234, 0.7132], ["F", "2a", 0.1025, 0.7216, 0.7068], ["F", "2a", 0.2649, 0.0002, 0.4795], ["F", "2a", 0.3596, 0.9855, 0.9713], ["F", "2a", 0.4483, 0.2512, 0.2661], ["F", "2a", 0.4409, 0.7258, 0.2565]], "relaxed_in": "r²SCAN", "starting_structure": "a calculated one from the Materials Project"}, "values": {"mean_charges_e": {"Eu": 2.38, "Hf": 2.94, "F": -0.76}, "mean_basin_volumes_Å3": {"Eu": 14.3, "Hf": 9.8, "F": 15.9}}, "ground_state": {"method": "r²SCAN", "program": "our DFT code", "energy_above_hull_meV_per_atom": 18, "magnetic_order": "ferromagnetic", "kind_of_order_is_decided_in_this_method": false}, "notes_on_the_results": {"notes": ["The basins leave out 6% of the cell, where the density is under 0.001 electrons per bohr³.", "The remaining notes are on the crystal's structure and ground state.", "Its Eu has a moment of about 6 μB, which marks it as trivalent, or nearly so. The real trivalent ion has no moment in its ground state, since its orbital moment, which is left out here, cancels its spin. r²SCAN also puts its one empty majority-spin 4f level at or just above the Fermi level, which closes any real gap or makes it far too narrow.", "The magnetic order is undecided, since the lowest states are too close to rank with confidence."]}, "run_times": {"this_property": ["Our DFT code, r²SCAN single point with Bader charges (18 atoms, 144 k-points, spin-polarised): 4.1 min on 16 vCPUs (Intel Xeon)."]}}